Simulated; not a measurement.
{"formula": "CsF", "space_group": "Fm-3m", "property": "relaxed structure and ground state", "method": {"name": "PBE", "program": "dft", "in_general": "The crystal is relaxed with density functional theory in a plane-wave PAW code, using PBE, a GGA functional, with spin. DFT starts from a learned potential's guess (PET-MAD or PET-OMat) where that lies near the starting structure, and from the starting structure too where the guess goes far. A few collinear magnetic orders are tried wherever a moment survives, and the relaxation keeps the starting symmetry unless such an order lowers it. All this is at 0 K, for perfectly ordered crystals, without zero-point energy, spin–orbit coupling, a Hubbard U or long-range dispersion forces."}, "values": {"volume_Å3_per_atom": 28.64, "density_g_per_cm3": 4.4, "formation_energy_eV_per_atom": -2.632, "band_gap_eV": 5.28, "least_direct_gap_eV": 5.56, "magnetic_order": "none"}, "structure": {"cell": {"a": 6.119}, "sites": [["Cs", "4a", 0, 0, 0], ["F", "4b", 0.5, 0.5, 0.5]], "relaxed_in": "PBE", "starting_structure": "a measured one from the Crystallography Open Database", "before_relaxation": {"space_group": "Fm-3m", "cell": {"a": 6.008}, "sites": [["Cs", "4a", 0, 0, 0], ["F", "4b", 0.5, 0.5, 0.5]]}}, "measured": ["Measured at an unlisted temperature: a = 6.008 Å (Wyckoff, Crystal Structures, volume 1, 1963; COD 9008621). The relaxed volume is 5.7% larger."], "notes_on_the_results": {"notes": ["Relaxed CsF: space group Fm-3m, 2 atoms in the primitive cell, 28.64 Å³ per atom, 4.40 g/cm³", "Neighbours: Cs has 6 F at 3.06 Å [CsF₆ octahedron]. F has 6 Cs at 3.06 Å.", "Formation energy: −2.632 eV per atom, from bcc Cs (space group Im-3m) and F₂ molecules.", "Magnetism: no moments survive from a start with parallel spins.", "Band gap (PBE): 5.28 eV, indirect, from X to Γ. The least direct gap is 5.56 eV, at Γ."]}, "run_times": {"this_calculation": ["PBE single point, 2 runs (2 atoms): 2 s (6×6×6 k-mesh, spin-polarised) and 2 s (9×9×9 k-mesh) on 4 vCPUs.", "PBE relaxation (2 atoms, 6×6×6 k-mesh, 4 steps): 1 s on 4 vCPUs (AMD EPYC).", "PBE single point with band energies, 2 runs (2 atoms, 6×6×6 k-mesh): 1 s (bands at 46 k-points) and 1 s (bands at 6 k-points) on 4 vCPUs (AMD EPYC).", "Together these used 28 vCPU-seconds."]}}